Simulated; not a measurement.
{"formula": "Cu3ZnV4O14", "space_group": "P1", "property": "magnetic ground state among collinear orders", "method": {"name": "r²SCAN", "program": "dft", "known_error": "On insulators without a U in our tests, it told rightly whether a magnet has a net moment or is an antiferromagnet in 124 of 135, missed measured ordered moments by 0.4 μB on average, and gave an order to 9 of 22 that really have none. Its competing phases and elements may have used one too. Put on one zero, their energies agreed within 0.13 meV per atom in nine of ten, but about one magnetic run in fifty ended in another state."}, "notes": ["The moments are spins alone, and a site's is that within a sphere whose radius is about 0.4 of its atom's shortest bond.", "A label such as Cu1 counts that element's sites, in the structure's order."], "caution": "Some of these results are doubtful; see the notes after them.", "structure": {"cell": {"a": 5.511, "b": 5.603, "c": 10.087, "alpha": 104.18, "beta": 103.38, "gamma": 92.55}, "sites": [["Cu", "1a", 0, 0, 0], ["Cu", "1a", 0.1487, 0.8522, 0.5009], ["Cu", "1a", 0.6214, 0.6076, 0.5279], ["Zn", "1a", 0.795, 0.4962, 0.0358], ["V", "1a", 0.3793, 0.7721, 0.2233], ["V", "1a", 0.3787, 0.6768, 0.7993], ["V", "1a", 0.8429, 0.2285, 0.3019], ["V", "1a", 0.9357, 0.2281, 0.7267], ["O", "1a", 0.0385, 0.0662, 0.3859], ["O", "1a", 0.0843, 0.7648, 0.1161], ["O", "1a", 0.1955, 0.8621, 0.8744], ["O", "1a", 0.2491, 0.3646, 0.767], ["O", "1a", 0.3741, 0.7145, 0.3845], ["O", "1a", 0.3884, 0.7367, 0.6378], ["O", "1a", 0.5353, 0.0687, 0.254], ["O", "1a", 0.5318, 0.5636, 0.1396], ["O", "1a", 0.6643, 0.716, 0.9104], ["O", "1a", 0.7468, 0.4028, 0.6487], ["O", "1a", 0.845, 0.5134, 0.4091], ["O", "1a", 0.8616, 0.2187, 0.8849], ["O", "1a", 0.9288, 0.2513, 0.1506], ["O", "1a", 0.9143, 0.9434, 0.6144]], "relaxed_in": "r²SCAN", "starting_structure": "a calculated one from the Materials Project"}, "values": {"magnetic_order": "ferrimagnetic", "kind_of_order_is_decided_in_this_method": true, "net_moment_μB_per_formula_unit": 1.0, "magnetisation_T": 0.04, "site_moments_μB": {"Cu1": 0.67, "Cu2": -0.66, "Cu3": 0.67, "O1": -0.04, "O2": 0.05, "O3": 0.04, "O10": 0.05, "O11": 0.05, "O12": 0.07, "O13": 0.06, "O14": -0.04}, "list_of_orders": [{"order": "the ground state's order (spins opposed in all of the Cu2–Cu3 pairs at 2.97 Å, all at 3.26 Å, none of the Cu1–Cu3 pairs at 4.67 Å and all of the Cu2–Cu3 pairs at 4.78 Å)", "energy_meV_per_magnetic_atom": -10.1}, {"order": "spins opposed in all of the Cu2–Cu3 pairs at 2.97 Å, none at 3.26 Å, all of the Cu1–Cu3 pairs at 4.67 Å and none of the Cu2–Cu3 pairs at 4.78 Å", "energy_meV_per_magnetic_atom": -9.4}, {"order": "spins opposed in all of the Cu2–Cu3 pairs at 2.97 Å, all at 3.26 Å, none of the Cu1–Cu3 pairs at 4.67 Å and none of the Cu2–Cu3 pairs at 4.78 Å", "energy_meV_per_magnetic_atom": -7.9}, {"order": "parallel spins", "energy_meV_per_magnetic_atom": 0}]}, "ground_state": {"method": "r²SCAN", "program": "dft", "energy_above_hull_meV_per_atom": 2}, "notes_on_the_results": {"notes": ["By their coarse meshes of k-points, the list's energies can be several meV off.", "Spins are opposed in all of the Cu2–Cu3 pairs at 2.99 Å and in all at 3.25 Å.", "This is the lowest state found from 33 collinear starts. The list's distances and energies, per Cu, are from rougher runs with fewer k-points, on the structure relaxed from parallel spins. With the two compared states relaxed and with the full k-points, this state lies 10.8 meV per Cu below parallel spins. The list leaves out further states, from −7.7 up.", "Without a U, the gap in r²SCAN of a compound with moments on an open d shell can be several times too narrow."]}}